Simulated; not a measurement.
{"formula": "MgHfF6", "space_group": "Fm-3m", "property": "elastic stiffness", "method": {"name": "r²SCAN, from the stresses under strains of about 1% with the atoms relaxed, at 0 K", "program": "dft", "known_error": "In our tests of r²SCAN on semiconductors and insulators without moments, the bulk modulus was typically 6% from the measured one (167 crystals), and the shear modulus 4%, mostly too high (57)."}, "notes": ["The constants are the independent ones, in Voigt's notation.", "The first three moduli are a polycrystal's, as Hill's means of Reuss's and Voigt's bounds, and they give the sound speeds and the Debye temperature. The hydrostatic bulk modulus is a single crystal's, in the limit of zero pressure. The minimum conductivity is Cahill's estimate of what vibrations alone would carry in the same solid fully disordered, at high temperature, and isn't the crystal's.", "An elastically stable crystal can still have unstable vibrations.", "The values leave out spin–orbit coupling.", "The remaining notes are on the crystal's structure and ground state.", "The gap of a halide in r²SCAN is typically 25 to 35% too narrow, by our tests."], "caution": "Some of these results are doubtful; see the notes after them.", "structure": {"cell": {"a": 7.952}, "sites": [["Mg", "4a", 0, 0, 0], ["Hf", "4b", 0.5, 0.5, 0.5], ["F", "24e", 0.2486, 0, 0]], "relaxed_in": "r²SCAN", "starting_structure": "a calculated one, made by putting other elements into a structure from the Materials Project or the Crystallography Open Database and relaxing it with the learned potential PET-OMat"}, "values": {"bulk_modulus_GPa": 83.0, "shear_modulus_GPa": 40.8, "young_modulus_GPa": 105, "poisson_ratio": 0.29, "elastically_stable": true, "elastic_constants_GPa": {"C11": 205, "C12": 21.9, "C44": 22.1}, "density_g_per_cm3": 4.18, "hydrostatic_bulk_modulus_GPa": 83.0, "bulk_modulus_bounds_GPa": [83.0, 83.0], "shear_modulus_bounds_GPa": [31.7, 49.9], "universal_anisotropy_index": 2.9, "bulk_over_shear_modulus": 2.04, "young_moduli_along_x_y_z_GPa": [201, 201, 201], "linear_compressibilities_along_x_y_z_per_TPa": [4.02, 4.02, 4.02], "longitudinal_sound_speed_km_per_s": 5.73, "transverse_sound_speed_km_per_s": 3.12, "mean_sound_speed_km_per_s": 3.48, "debye_temperature_K": 414, "minimum_lattice_thermal_conductivity_W_per_m_K": 1.1}, "ground_state": {"method": "r²SCAN", "program": "dft", "energy_above_hull_meV_per_atom": 0, "magnetic_order": "none"}, "notes_on_the_results": {"notes": ["The crystal is so anisotropic that its polycrystal's shear modulus, and what follows from that, is only a rough guide."]}, "run_times": {"this_property": ["r²SCAN relaxation in a fixed cell for the elastic constants, 2 runs (8 atoms, 5×5×5 k-mesh, 3 steps): 14 to 17 s each on 4 vCPUs (AMD EPYC)."]}}